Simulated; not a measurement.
{"reaction": "TaF4(OtBu) → TaF3(OtBu) + F", "what": "Loss of F from (tert-butoxo)tetrafluorotantalum as a radical, in the gas", "ligands": {"OtBu": "tert-butoxo"}, "about": "Each species is calculated as one uncharged molecule in vacuum, in its lowest form found, whatever its form in a real solid, liquid or vapour. Molecules are chosen to fill series, and some have never been made.", "series": ["Loss of F from TaF4Z as a radical, in the gas"], "method": {"program": "The DFT code, in Gaussian basis sets, with all electrons and scalar relativity (X2C).", "structures": "Shapes, conformers and spins were searched with the learned potential OrbMol-v2. The lowest few of each spin were then relaxed in PBE0-D3(BJ), which also gave the harmonic vibrations. That used x2c-TZVPPall on C and H, and the energies' basis on other atoms.", "energies": "Single points on those structures, each with a search for lower electronic states, in x2c-TZVPPall (quadruple zeta from K on) with added diffuse functions, and with no counterpoise correction. Open shells are unrestricted, and so is a singlet where that lowers it. Each species has the spin that is lowest in ωB97M-V, which is the main method. ωB97M(2) is a double hybrid. Its second-order term can fail badly for a partly filled d shell, above all in the first row.", "CCSD(T)": "On restricted Hartree–Fock orbitals, in x2c-TZVPPall, plus MP2's change on going to x2c-QZVPPall with added diffuse functions. Hf to Hg instead have cc-pwCVTZ-PP and cc-pwCVQZ-PP, with core potentials. The valence is correlated, with any shells just under it, and the rest is frozen. It isn't extrapolated to a complete basis.", "thermal_terms": "An ideal gas at 1 bar, of rigid rotors with PBE0-D3(BJ)'s unscaled harmonic vibrations. The entropy of modes under about 100 cm⁻¹ is damped by Grimme's formula. Only one conformer counts, so entropies and free energies of floppy molecules are rough. All the methods share these terms, and the spin–orbit shift.", "charges_and_bond_orders": "Intrinsic charges and spin populations come from the DFT code's own form of intrinsic atomic orbitals, and bond orders are Wiberg–Mayer indices in similar orbitals.", "spin_orbit_coupling": "Its shift is that of self-consistent two-component PBE0, in a triple-zeta basis with spin–orbit core potentials on heavy atoms. A light degenerate radical has its first-order lowering instead, and a free F, Cl or Br atom has its hydride's shift plus that lowering (an atom's from the DFT code's built-in PBE atom)."}, "check_against_measurements": "On 30 measured transition metals' bond enthalpies (nearly all to F, Cl or methyl, and none of them to Zr or Hf), ωB97M-V is off by a mean of 18 kJ/mol (4.8%), and passes the marks that were set beforehand. Its changes between like molecules are 23% off, and 47 of the 49 clear ones have the right sign. The other methods' mean errors are PBE0-D3(BJ) 3.7%, r²SCAN-D4 6.2%, ωB97M(2) 5.3%, CCSD(T) 3.8% on 25. CCSD(T)'s leaves out 1 case with a free Cu atom or opposed spins, withheld by a rule made after this check showed that such values can be far off.", "check_of_the_search": "Of 139 random reactions that were searched again, with 2.5 times the effort and other random starts, 0 of 263 species and 2 of 32 saddles came out over 4 kJ/mol lower. The largest fall in a barrier was 41 kJ/mol (13%). The reaction enthalpies moved by a mean of 0.1 kJ/mol (0.04%). That leaves out 1 whose repeat hadn't ended.", "products_less_reactants": {"enthalpy_at_298_K_kJ_per_mol": {"ωB97M-V": 583.6, "PBE0-D3(BJ)": 572.5, "r²SCAN-D4": 591.2, "ωB97M(2)": 585.5, "CCSD(T)": 592.2}, "agreement": "The 5 values agree on its sign. They span 20 kJ/mol, or 3% of ωB97M-V's.", "its_parts_kJ_per_mol": {"ωB97M-V electronic energy": 590.1, "spin–orbit shift": -2.8, "PBE0-D3(BJ) zero-point energy": -7.2, "heating to 298 K": 3.5}, "PBE0-D3(BJ)_entropy_at_298_K_J_per_mol_K": 150, "ωB97M-V_Gibbs_energy_at_1_bar_kJ_per_mol": {"298 K": 539, "500 K": 508, "700 K": 477}, "D3(BJ)_dispersion's_part_of_PBE0's_value_kJ_per_mol": 3.7}, "the_broken_bond_in_PBE0-D3(BJ)": {"ligand": "F", "distances_Å": {"Ta–F": 1.89}, "bond_order": 0.75, "relaxed_force_constant_N_per_m": 390, "ligand's_intrinsic_charge_e": -0.51, "ligand's_Bader_charge_e": -0.69, "electronic_energy_to_part_the_unrelaxed_fragments_kJ_per_mol": 673, "their_relaxation_afterwards_kJ_per_mol": {"the rest": -94, "the ligand": 0}}, "ceilings_on_the_rate": {"method": "A rough ceiling, as no path was searched: the equilibrium constant, times the rate at which the two products would rejoin if every collision of hard spheres 5 Å across did so, and at most kT/h. A barrier to rejoining, a change of spin or the need to line up makes the real rate lower, perhaps by powers of ten. It's the forward rate alone, in the high-pressure limit, so a small molecule at a reactor's pressure can be far slower, and a surface far faster. The rates aren't checked against measurements, and an error of 10 kJ/mol changes one 8-fold at 300 °C. The methods share their entropies, whose error can be tenfold too, and isn't in the spread.", "200 °C": {"log10_of_the_rate_per_s": {"ωB97M-V": -46.6, "PBE0-D3(BJ)": -45.3, "r²SCAN-D4": -47.4, "ωB97M(2)": -46.8, "CCSD(T)": -47.5}, "spread_across_methods_in_powers_of_ten": 2.2, "in_ωB97M-V": {"set_by": "the products' parting", "ΔH_kJ_per_mol": 584, "log10_of_the_prefactor_of_exp(−ΔH/RT)_per_s": 17.9}}, "300 °C": {"log10_of_the_rate_per_s": {"ωB97M-V": -35.3, "PBE0-D3(BJ)": -34.3, "r²SCAN-D4": -36.0, "ωB97M(2)": -35.5, "CCSD(T)": -36.1}, "spread_across_methods_in_powers_of_ten": 1.8, "in_ωB97M-V": {"set_by": "the products' parting", "ΔH_kJ_per_mol": 584, "log10_of_the_prefactor_of_exp(−ΔH/RT)_per_s": 17.9}}, "400 °C": {"log10_of_the_rate_per_s": {"ωB97M-V": -27.4, "PBE0-D3(BJ)": -26.6, "r²SCAN-D4": -28.0, "ωB97M(2)": -27.6, "CCSD(T)": -28.1}, "spread_across_methods_in_powers_of_ten": 1.5, "in_ωB97M-V": {"set_by": "the products' parting", "ΔH_kJ_per_mol": 584, "log10_of_the_prefactor_of_exp(−ΔH/RT)_per_s": 17.9}}}, "species": [{"species": "TaF4(OtBu)", "name": "(tert-butoxo)tetrafluorotantalum", "formula": "C4H9F4OTa", "spin": "singlet", "starts_relaxed": {"by the learned potential": 32, "by DFT, until clearly higher": 3}, "in_PBE0-D3(BJ)": {"bonds_to_the_centre": [{"ligand": "F", "count": 2, "distances_Å": {"Ta–F": 1.882}, "bond_order": 0.77, "relaxed_force_constant_N_per_m": 421, "ligand's_intrinsic_charge_e": -0.49}, {"ligand": "F", "count": 2, "distances_Å": {"Ta–F": 1.864}, "bond_order": 0.8, "relaxed_force_constant_N_per_m": 426, "ligand's_intrinsic_charge_e": -0.48}, {"ligand": "OtBu", "count": 1, "distances_Å": {"Ta–O": 1.819}, "bond_order": 1.18, "relaxed_force_constant_N_per_m": 495, "ligand's_intrinsic_charge_e": -0.2}], "angles_degrees": {"F–Ta–F": [86, 87, 88, 133, 165], "F–Ta–O": [97, 98, 114]}, "centre's_charge_e": {"intrinsic": 2.15, "Bader": 3.19}, "dipole_moment_D": 4.73, "highest_filled_level_eV": -9.62, "orbital_gap_eV": 8.15, "zero_point_energy_kJ_per_mol": 353.7, "entropy_at_298_K_J_per_mol_K": 482, "strongest_harmonic_infrared_bands_[cm⁻¹,km/mol]": [[642, 220], [676, 186], [703, 135], [1056, 494], [1197, 126]], "atoms_Å": "Ta 0.000 0.000 0.000; F -0.379 -1.474 -1.107; F 0.183 -1.207 1.409; F 0.830 1.266 1.131; F 1.170 0.590 -1.326; C -3.853 1.575 -0.366; C -2.529 1.880 0.303; C -2.643 1.877 1.815; C -1.917 3.168 -0.212; O -1.630 0.805 -0.059; H -4.576 2.356 -0.126; H -4.248 0.620 -0.018; H -3.736 1.532 -1.449; H -1.669 2.052 2.274; H -3.322 2.668 2.137; H -3.035 0.923 2.169; H -0.943 3.342 0.248; H -2.567 4.010 0.031; H -1.796 3.129 -1.295"}}, {"species": "TaF3(OtBu)", "name": "(tert-butoxo)trifluorotantalum", "formula": "C4H9F3OTa", "spin": "doublet", "⟨S²⟩_in_ωB97M-V": 0.751, "starts_relaxed": {"by the learned potential": 24, "by DFT, until clearly higher": 2}, "in_PBE0-D3(BJ)": {"bonds_to_the_centre": [{"ligand": "F", "count": 3, "distances_Å": {"Ta–F": 1.877}, "bond_order": 0.79, "relaxed_force_constant_N_per_m": 427, "ligand's_intrinsic_charge_e": -0.5}, {"ligand": "OtBu", "count": 1, "distances_Å": {"Ta–O": 1.842}, "bond_order": 1.13, "relaxed_force_constant_N_per_m": 498, "ligand's_intrinsic_charge_e": -0.25}], "angles_degrees": {"F–Ta–F": [94, 140], "F–Ta–O": [99, 142]}, "centre's_charge_e": {"intrinsic": 1.73, "Bader": 2.63}, "centre's_intrinsic_spin_population": 0.97, "dipole_moment_D": 4.19, "highest_filled_level_eV": -5.77, "orbital_gap_eV": 3.76, "zero_point_energy_kJ_per_mol": 346.5, "entropy_at_298_K_J_per_mol_K": 473, "strongest_harmonic_infrared_bands_[cm⁻¹,km/mol]": [[644, 104], [656, 183], [676, 124], [1072, 323], [1214, 182]], "atoms_Å": "Ta 0.000 0.000 0.000; F -0.071 -1.809 -0.496; F -1.742 0.363 -0.579; F 1.770 0.215 -0.566; C 1.061 2.513 3.076; C 0.045 1.402 2.877; C -1.356 1.858 3.242; C 0.438 0.153 3.646; O 0.040 1.090 1.484; H 2.053 2.183 2.766; H 0.786 3.388 2.486; H 1.103 2.803 4.127; H -1.401 2.135 4.297; H -2.078 1.060 3.064; H -1.642 2.724 2.643; H 0.455 0.358 4.718; H 1.432 -0.186 3.347; H -0.276 -0.653 3.464"}}, {"species": "F", "name": "fluorine atom", "formula": "F", "smiles": "[F]", "spin": "doublet", "⟨S²⟩_in_ωB97M-V": 0.752}], "run_times": ["search over shapes, conformers and spins, with the learned potential OrbMol-v2, 2 runs (18 to 19 atoms): 70 to 102 s each on 4 vCPUs (AMD EPYC).", "PBE0-D3(BJ) relaxations and vibrations, in the DFT code, 2 runs (18 to 19 atoms): 525 to 861 s each on 8 vCPUs (AMD EPYC).", "single points in four functionals, with PBE0's charges and bond orders, in the DFT code, 2 runs (18 to 19 atoms): 227 to 368 s each on 8 vCPUs (AMD EPYC).", "PBE0-D3(BJ) relaxations and vibrations, in the DFT code (1 atoms): 4 s on 4 vCPUs (AMD EPYC).", "single points in four functionals, with PBE0's charges and bond orders, in the DFT code (1 atoms): 3 s on 4 vCPUs (AMD EPYC).", "PBE0 single points without and with spin–orbit coupling, in the DFT code, 2 runs (18 to 19 atoms): 18 to 113 s each on 8 vCPUs (AMD EPYC).", "CCSD(T) in a triple-zeta basis, and MP2 in a quadruple-zeta one, in the DFT code (19 atoms): 25 s on one H200.", "CCSD(T) in a triple-zeta basis, and MP2 in a quadruple-zeta one, in the DFT code (18 atoms): 65 s on one H100.", "PBE0 single points without and with spin–orbit coupling, in the DFT code (2 atoms): 3 s on 4 vCPUs (AMD EPYC).", "CCSD(T) in a triple-zeta basis, and MP2 in a quadruple-zeta one, in the DFT code (1 atoms): 4 s on 4 vCPUs (AMD EPYC).", "PBE0-D3(BJ) single points of the two unrelaxed fragments, in the DFT code (18 atoms): 38 s on 8 vCPUs (AMD EPYC)."]}